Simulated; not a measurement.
{"formula": "Ba3ZnAl4", "space_group": "Pmmn", "property": "orbital make-up of the electronic states", "method": {"name": "r²SCAN, with Löwdin's projections of the states", "program": "our DFT code", "known_error": "In our tests on 61 crystals, our DFT code and VASP agreed within 0.05 eV on a centre and 1 point on a share nine times in ten, but another choice of orbitals often changes a share by 10 to 60% of itself, and typically moves a centre by 0.1 eV, or by 0.3 for an early metal's d and 0.7 for a metal's p."}, "notes": ["Our DFT code projects the states on free atoms' orbitals, made orthogonal by Löwdin's method, and our own script averages over energy, so counts and shares are approximate.", "A shell's centre is the mean energy of the middle 80% of its filled states, over all its element's atoms, and its marks are the means around their 10% and 90% points. Its count includes its share of the bonds, so a formally empty shell has one too.", "In our tests against measurement (in arXiv:1505.05245 and arXiv:2007.11150), r²SCAN put the d states of Zn and Cd 1.6 to 3.2 eV too high.", "Energies are from the Fermi level, and states are counted down to −17 eV. A shell may have gaps between its marks, so its centre is a mean and needn't be a level. Weight in a distant band can pull a mark far out, and the centre too.", "Densities of states are of both spins, and are converged to about 5%, except beside narrow peaks and in dips. Those at the Fermi level are averaged over about 0.1 eV, so beside a steep edge they take in its tail.", "The rest of the states lies in shells that aren't named, such as most elements' outer s, or in no orbital, as between the atoms. Most metals' empty p shells aren't projected on, so their neighbours' counts and shares take in part of that weight.", "The empty d shell of Ba is projected on for the shares, and not for the counts.", "The d shell of Ba is wide enough to take in part of the neighbours' states, so its weight at the Fermi level can be too high.", "These states are calculated without spin–orbit coupling, which would split Ba 5p."], "values": {"filled_shells": {"Ba 5p": {"electrons_per_atom": 6.0, "centre_eV": -14.14, "lower_mark_eV": -14.5, "upper_mark_eV": -13.8}, "Zn 3d": {"electrons_per_atom": 10.0, "centre_eV": -7.41, "lower_mark_eV": -7.6, "upper_mark_eV": -7.2}, "Al 3p": {"electrons_per_atom": 2.8, "centre_eV": -1.92, "lower_mark_eV": -6.2, "upper_mark_eV": -0.5}}, "states_at_the_fermi_level_per_eV_per_atom": 0.43, "mean_states_per_eV_per_atom_in_ranges_from_the_fermi_level": {"−1.5 to 0 eV": 0.7, "−0.3 to 0 eV": 0.32, "0 to 0.3 eV": 0.54, "0 to 1.5 eV": 0.55}, "shares_at_the_fermi_level_percent": {"Ba 5d": 52, "Al 3p": 37, "the rest": 11}, "states_at_the_fermi_level_per_eV_per_atom_of_its_element": {"Ba 5d": 0.59, "Zn 3d": 0.008, "Al 3p": 0.31}}, "structure": {"origin_choice": 2, "cell": {"a": 6.22, "b": 12.941, "c": 6.259}, "sites": [["Ba", "2a", 0.25, 0.25, 0.0268], ["Ba", "4e", 0.25, 0.5034, 0.6904], ["Zn", "2b", 0.25, 0.75, 0.8213], ["Al", "4e", 0.25, 0.6439, 0.1898], ["Al", "4f", 0.5094, 0.25, 0.5237]], "relaxed_in": "r²SCAN", "starting_structure": "a calculated one from the Alexandria database"}, "ground_state": {"method": "r²SCAN", "program": "our DFT code", "energy_above_hull_meV_per_atom": 18, "magnetic_order": "none"}, "notes_on_the_results": {"notes": ["Within 1.5 eV of the Fermi level the density of states, per eV and atom and averaged over about 0.1 eV, is highest (1.23) at −0.85 eV. It stays above half of that from −1.53 to −0.53 eV, which reaches beyond those 1.5 eV. Within 1.5 eV of the Fermi level it is lowest (0.30) at −0.15 eV."]}, "run_times": {"this_property": ["Our DFT code, r²SCAN single point with density of states, 2 runs (16 atoms, 108 k-points, 605-point k-mesh for the density of states): 39 to 51 s each on 16 vCPUs (AMD EPYC).", "Of these, the runs added for the analysis of the shells (methods run: r²SCAN) used 10 vCPU-minutes.", "Of these, the runs added for the analysis of the Fermi level (methods run: r²SCAN) used 14 vCPU-minutes.", "A calculation may also rest on runs that weren't added for it."]}}